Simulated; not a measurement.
{"material": "amorphous Ta₄₆Ti₃₈Ge₁₆ oxide", "family": "optical oxide films and glasses", "design": {"base": "Ta", "second": "Ge", "second_percent": 16, "third": "Ti", "third_percent": 38, "fourth": null, "fourth_percent": 0}, "nominal_atomic_percent": {"Ge": 4.95, "O": 69.04, "Ta": 14.24, "Ti": 11.76}, "method": "One cell of this glass, which learned potentials quenched from the melt and DFT then relaxed. One cell's values scatter about the glass's. Springs kept the hot anions from pairing. So fast a quench leaves more disorder than a real glass has, and the composition may really crystallise or unmix. VASP then calculated the cells in r²SCAN+rVV10 at one k-point, without spin. A cell counts as relaxed if no force is over 0.15 eV/Å. A learned potential proposes how the ions follow a strain or a field, and directions in which it slides are pinned. That can leave one cell's modulus a fifth too high. The moduli are Voigt's averages, an upper bound. Neighbours are counted within 1.32 times the cation's usual distance to its three nearest anions, and their means are over the cations. The mean bond length averages each kind of bond's median. The formation energy is from the elements' crystals and molecules, whose runs had their own cutoff and k-meshes, with no correction. The electrons' responses are plain r²SCAN's. The spectrum is of independent electrons on a finer mesh, with the empty bands raised by HSE06's shift. Tauc's line is fitted where α is 30,000 to 200,000 per cm, and no gap is given where it ends well below the cells' lowest transitions. The index is at 633 nm, from ε∞ in a finite field, with that spectrum's dispersion.", "check_against_measurements": {"summary": "Against measurements on dense films and bulk glasses of oxides and oxynitrides, this method's mean error, and its root-mean-square error in a change, were: density 1% low and 5% (45 cases); Young's modulus 18% low and 21% (29 cases); index 1% high and 3% (34 cases); dielectric constant κ 3% low and 37% (76 cases); Tauc gap 13% low and 23% (31 cases, and 1 with no value). Over amorphous materials of all sorts, they were 1% high and 2% for 50 bond lengths, and 1% high and 13% for 53 coordination numbers. No formation energy or thermal conductivity was compared.", "properties": {"density": {"bar": "met", "least_change_taken_as_resolved": "12%"}, "Young's modulus": {"bar": "missed, with an error in a change of 21% (23% among films), against a bar of 11% and 64% for predicting no change", "least_change_taken_as_resolved": "26%"}, "refractive index": {"bar": "missed, with an error in a change of 4.1% among films, against a bar of 3.5% and 19% for predicting no change", "least_change_taken_as_resolved": "7%"}, "dielectric constant κ": {"bar": "missed, with an error in a change of 37% (45% among films), against a bar of 15% and 90% for predicting no change", "least_change_taken_as_resolved": "57%"}, "Tauc gap": {"bar": "missed, with an error in a change of 23%, against a bar of 9% and 39% for predicting no change", "least_change_taken_as_resolved": "26%"}, "mean bond length": {"bar": "missed, with an error in a change of 2.7% among films, against a bar of 2% and 22% for predicting no change", "least_change_taken_as_resolved": "4%"}, "mean coordination number": {"bar": "missed, with an error in a change of 13% (15% among films), against a bar of 10% and 69% for predicting no change", "least_change_taken_as_resolved": "17%"}}}, "atoms_in_the_cell": {"Ge": 5, "O": 69, "Ta": 14, "Ti": 12}, "density_g_per_cm3": 5.882, "youngs_modulus_gpa": 106.452, "mean_coordination": 5.548, "mean_bond_length_angstrom": 1.938, "formation_energy_ev_per_atom": -2.907, "static_dielectric_constant": 17.56, "refractive_index": 2.159, "tauc_gap_ev": 4.272, "bulk_modulus_gpa": 89.078, "shear_modulus_gpa": 40.917, "electronic_dielectric_constant": 4.449, "hse06_gap_between_levels_at_gamma_ev": 4.337, "failures": [], "structure_from_the_learned_potential": {"cubic_cell_side_angstrom": 11.019, "positions_angstrom": {"Ge": [[10.45, 5.554, 10.203], [9.647, 6.014, 7.072], [1.962, 3.713, 9.176], [8.407, 8.153, 4.988], [0.107, 0.445, 7.017]], "O": [[7.414, 6.932, 4.246], [7.381, 9.247, 6.003], [8.069, 0.668, 8.848], [0.169, 4.4, 9.106], [9.387, 4.272, 6.831], [1.194, 0.32, 5.597], [4.583, 10.369, 2.351], [7.473, 6.855, 10.372], [0.735, 6.46, 10.927], [4.973, 5.176, 3.717], [2.43, 9.938, 0.734], [0.435, 6.031, 6.77], [10.365, 4.203, 4.431], [2.502, 3.857, 2.556], [0.193, 3.09, 2.143], [2.124, 0.956, 2.935], [7.964, 6.627, 7.133], [1.362, 1.029, 10.851], [9.644, 10.555, 6.654], [10.326, 2.048, 6.264], [6.021, 2.242, 2.246], [6.51, 6.353, 1.744], [5.795, 5.073, 9.046], [5.863, 10.834, 7.427], [3.739, 9.19, 7.185], [8.191, 4.509, 2.644], [5.89, 1.74, 9.54], [1.642, 2.822, 4.918], [7.016, 3.976, 10.968], [3.568, 1.1, 6.54], [7.546, 10.617, 2.329], [9.177, 9.16, 3.829], [9.74, 7.087, 5.502], [10.669, 11.018, 2.147], [3.625, 2.91, 8.832], [5.448, 2.869, 7.081], [2.612, 7.091, 1.254], [3.505, 0.14, 9.284], [2.43, 8.449, 9.638], [7.149, 3.712, 4.914], [8.648, 1.963, 0.63], [6.081, 0.621, 4.638], [0.601, 8.732, 5.829], [8.477, 9.207, 8.575], [8.747, 10.194, 0.164], [1.522, 8.764, 3.006], [5.148, 7.625, 5.443], [0.052, 9.751, 9.916], [9.635, 6.471, 8.912], [3.182, 10.323, 4.575], [7.754, 1.594, 6.176], [0.38, 6.346, 3.288], [8.808, 3.17, 9.027], [10.524, 1.087, 8.615], [5.992, 7.995, 8.241], [4.62, 6.861, 10.534], [4.325, 2.503, 4.292], [2.852, 5.303, 9.051], [10.339, 8.253, 1.407], [1.263, 2.769, 7.864], [4.25, 5.324, 6.543], [9.693, 4.65, 0.455], [2.65, 7.682, 5.346], [3.623, 2.047, 1.202], [1.821, 3.616, 10.922], [4.728, 4.579, 0.969], [9.006, 2.167, 3.485], [1.432, 10.42, 7.816], [2.156, 5.43, 4.739]], "Ta": [[0.834, 6.937, 5.163], [9.348, 3.287, 1.82], [4.546, 1.194, 8.214], [2.263, 9.61, 6.112], [2.659, 10.227, 2.569], [1.818, 10.38, 9.97], [2.754, 6.838, 10.422], [9.061, 3.032, 5.135], [7.838, 10.962, 7.1], [9.406, 9.824, 2.014], [4.334, 3.39, 2.302], [7.561, 2.43, 10.128], [6.085, 5.722, 11.014], [6.04, 0.453, 2.814]], "Ti": [[0.845, 7.408, 1.88], [7.713, 7.527, 8.706], [5.94, 2.422, 5.386], [9.411, 10.436, 9.61], [1.134, 4.134, 3.813], [10.401, 2.958, 7.999], [4.019, 6.232, 5.06], [6.826, 5.564, 3.319], [1.762, 2.284, 1.106], [5.477, 8.826, 6.783], [2.706, 1.398, 4.895], [4.585, 4.395, 8.056]]}}, "structure_relaxed_by_dft": {"cubic_cell_side_angstrom": 10.89, "positions_angstrom": {"Ge": [[10.239, 5.556, 9.97], [9.721, 6.046, 6.682], [1.874, 3.477, 8.964], [8.3, 7.964, 5.022], [0.327, 0.792, 7.259]], "O": [[7.205, 6.962, 4.125], [7.277, 9.255, 5.95], [7.993, 0.822, 8.819], [0.194, 4.41, 8.874], [9.194, 4.35, 6.526], [1.226, 0.522, 5.72], [4.129, 10.176, 2.117], [7.633, 6.78, 10.202], [0.571, 6.678, 10.519], [4.866, 5.265, 3.765], [1.973, 8.855, 0.81], [0.573, 6.061, 6.49], [10.011, 4.018, 4.003], [2.57, 3.808, 2.474], [0.301, 3.044, 2.066], [2.307, 1.18, 2.938], [8.242, 7.109, 6.722], [1.867, 0.352, 0.633], [9.745, 10.561, 7.016], [10.015, 2.068, 6.283], [5.839, 1.93, 2.208], [6.511, 6.872, 1.536], [5.666, 5.257, 8.882], [5.906, 10.725, 7.545], [3.776, 9.346, 7.03], [7.852, 4.55, 2.541], [5.741, 1.639, 9.685], [1.59, 2.946, 4.829], [6.883, 4.032, 10.637], [3.85, 1.245, 6.363], [7.31, 10.155, 2.244], [9.037, 9.191, 3.994], [9.738, 6.809, 4.918], [0.143, 10.506, 2.531], [3.543, 2.807, 8.659], [5.657, 2.747, 7.25], [2.406, 6.281, 1.198], [3.483, 0.085, 9.368], [2.54, 8.253, 9.292], [6.89, 3.403, 4.905], [8.543, 2.187, 0.71], [5.661, 0.347, 4.51], [0.482, 8.712, 5.726], [8.352, 9.256, 8.724], [9.043, 10.562, 0.404], [1.446, 8.287, 3.142], [5.114, 7.476, 5.537], [0.102, 9.627, 9.784], [9.44, 6.315, 8.57], [2.766, 10.201, 4.381], [7.624, 1.31, 5.915], [0.356, 6.035, 2.948], [8.582, 3.319, 8.844], [10.452, 1.295, 8.862], [6.031, 7.888, 8.176], [4.518, 6.812, 10.523], [4.301, 2.618, 4.266], [2.754, 5.091, 9.116], [9.978, 8.129, 1.523], [1.144, 2.608, 7.578], [4.012, 5.024, 6.49], [9.644, 4.733, 0.483], [2.625, 7.649, 5.477], [3.756, 2.432, 0.906], [1.435, 2.899, 10.533], [5.284, 4.728, 1.412], [8.777, 1.991, 3.339], [1.521, 10.404, 7.867], [2.153, 5.515, 4.462]], "Ta": [[0.876, 7.031, 4.747], [9.279, 3.447, 1.966], [4.572, 1.08, 8.252], [2.132, 9.554, 6.083], [2.12, 10.122, 2.413], [1.925, 9.934, 9.959], [2.682, 6.632, 10.27], [8.749, 2.872, 4.996], [7.885, 10.753, 7.094], [9.359, 9.724, 2.187], [4.454, 3.386, 2.402], [7.466, 2.391, 10.055], [6.119, 5.814, 10.821], [5.74, 0.118, 2.676]], "Ti": [[0.828, 7.229, 1.66], [7.771, 7.56, 8.579], [5.693, 2.068, 5.452], [9.464, 10.591, 9.602], [1.057, 4.136, 3.588], [10.062, 3.152, 7.853], [3.901, 6.151, 5.105], [6.543, 5.81, 2.959], [1.97, 2.236, 1.215], [5.449, 8.76, 6.73], [2.628, 1.479, 4.804], [4.65, 4.221, 7.939]]}}, "run_times": ["melt and quench on the learned potential PET-MAD-S 1.6 (with VASP's single points, to correct its pressure), 6 runs (97 to 100 atoms): 6,905 to 25,436 s each on 4 vCPUs (AMD EPYC, Intel Xeon).", "r²SCAN+rVV10 relaxation in VASP, 6 runs (97 to 100 atoms): 609 to 13,563 s each on 16 vCPUs (AMD EPYC, Intel Xeon).", "r²SCAN response to a field in VASP, 4 runs (97 to 100 atoms): 1,129 to 2,723 s each on 16 vCPUs (AMD EPYC, Intel Xeon).", "r²SCAN+rVV10 force constants in VASP, 4 runs (97 to 100 atoms): 1,003 to 1,901 s each on 16 vCPUs (AMD EPYC, Intel Xeon).", "r²SCAN+rVV10 elastic constants in VASP, 6 runs (97 to 100 atoms): 1,782 to 2,396 s each on 16 vCPUs (AMD EPYC, Intel Xeon).", "HSE06 levels in VASP, 4 runs (97 to 100 atoms): 201 to 414 s each on 16 vCPUs (AMD EPYC, Intel Xeon).", "r²SCAN optical spectrum in VASP, 4 runs (97 to 100 atoms): 564 to 990 s each on 16 vCPUs (AMD EPYC, Intel Xeon)."]}